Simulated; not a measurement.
{"formula": "Cs2IrCl6", "space_group": "Fm-3m", "property": "a calculation that gave no result", "of": {"calculation": "small strains"}, "method": {"name": "small strains, for the crystal as relaxed in r²SCAN+rVV10", "program": "The DFT code for the ground state"}, "notes": ["The remaining notes are on the crystal's structure and ground state.", "Without a U, the gap in r²SCAN+rVV10 of a compound with moments on an open d shell can be several times too narrow.", "The magnetic orders were compared without spin–orbit coupling, which is strong on Ir, and can change which is lowest.", "r²SCAN+rVV10 can choose the wrong magnetic order, or give one to a crystal that really has none."], "caution": "The crystal's structure or ground state is in some doubt; see the notes after the results.", "structure": {"cell": {"a": 10.111}, "sites": [["Cs", "8c", 0.25, 0.25, 0.25], ["Ir", "4a", 0, 0, 0], ["Cl", "24e", 0.231, 0, 0]], "relaxed_in": "r²SCAN+rVV10", "starting_structure": "a calculated one from the Materials Project"}, "ground_state": {"method": "r²SCAN+rVV10", "program": "dft", "energy_above_hull_meV_per_atom": 0, "magnetic_order": "ferromagnetic", "kind_of_order_is_decided_in_this_method": false}, "notes_on_the_results": {"notes": ["A strained cell's electrons did not reach self-consistency.", "The remaining notes are on the crystal's structure and ground state.", "A distortion to a lower symmetry strains the crystal by up to 0.3%, which is averaged out in the structure that is given.", "Spin–orbit coupling takes the ground state's largest spin moment from 0.56 to 0.29 μB."]}, "run_times": {"this_calculation": ["r²SCAN+rVV10 relaxation in a fixed cell for the elastic constants, 3 runs (9 atoms, 10×10×10 k-mesh, spin-polarised, 4 steps): 6.6 to 15 min each on 16 vCPUs (AMD EPYC), summing to 29 min.", "r²SCAN+rVV10 relaxation in a fixed cell for the elastic constants, with its SCF unconverged, 6 runs (9 atoms, 10×10×10 k-mesh, spin-polarised): 4.7 to 11 min each on 16 vCPUs (AMD EPYC), summing to 45 min.", "Together these used 20 vCPU-hours."]}}